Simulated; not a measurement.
{"series": "Capture at the levels of Rh_Ge in rutile GeO₂", "what_changes": "the charge", "about": "These values are gathered from the members' own records, and the series may have further members that aren't given here. A pair of members is compared in the methods that have both. The methods disagree on it if two put it in opposite orders, each by more than any stated margin, and it's otherwise too close to tell if one is within that margin. Signs are counted likewise. A percentage is null where the mean size is within the margin. Agreement between methods doesn't show that they're right.", "quantities": [{"quantity": "the level above the valence band, in eV", "methods_and_checks": ["DFT, in supercells of 120 to 224 sites, with the screened hybrid HSE06, r²SCAN with 1/ε∞ of exact exchange (DD-r²SCAN), the middle-range hybrid HISS and plain r²SCAN. Each has its own band edges and its own curves, along the line between the two charges' minima. A small v is a vacancy. HSE06's levels passed their lab check, missing 55 measured ones, mostly in Si, Ge and GaN, by 0.13 eV on average (10% of the gap), while HISS's and r²SCAN's failed it. HSE06's differences within a host missed by 0.14 eV, nearly their own mean size, its only three in oxides were about 0.4 eV too shallow, and no gate oxide or silicon nitride was checked."], "members": [{"member": "(+1/0)", "HSE06": 0.68, "DD-r²SCAN": 1.12, "HISS": 0.87, "r²SCAN": 0.24}, {"member": "(0/-1)", "HSE06": 1.92, "DD-r²SCAN": 2.41, "HISS": 2.26, "r²SCAN": 1.37}], "agreement": {"margin": 0.03, "all methods": {"on_each_member's_sign": {"agree": 2, "disagree": 0}, "on_each_pair's_order": {"disagree": 0}}, "DD-r²SCAN against HSE06": {"on_each_member's_sign": {"agree": 2, "disagree": 0}, "on_each_pair's_order": {"disagree": 0}, "mean_difference": 0.465, "mean_absolute_difference_as_percent_of_the_mean_size": 35.8, "mean_absolute_difference_in_changes_between_members_as_percent_of_their_mean_size": 4.0}, "HISS against HSE06": {"on_each_member's_sign": {"agree": 2, "disagree": 0}, "on_each_pair's_order": {"disagree": 0}, "mean_difference": 0.265, "mean_absolute_difference_as_percent_of_the_mean_size": 20.4, "mean_absolute_difference_in_changes_between_members_as_percent_of_their_mean_size": 12.1}, "r²SCAN against HSE06": {"on_each_member's_sign": {"agree": 2, "disagree": 0}, "on_each_pair's_order": {"disagree": 0}, "mean_difference": -0.495, "mean_absolute_difference_as_percent_of_the_mean_size": 38.1, "mean_absolute_difference_in_changes_between_members_as_percent_of_their_mean_size": 8.9}}}, {"quantity": "the mean of the two charges' relaxation energies, in eV", "methods_and_checks": ["DFT, in supercells of 120 to 224 sites, with the screened hybrid HSE06, r²SCAN with 1/ε∞ of exact exchange (DD-r²SCAN), the middle-range hybrid HISS and plain r²SCAN. Each has its own band edges and its own curves, along the line between the two charges' minima. A small v is a vacancy. These missed their lab check: 20 in HSE06, mostly in GaN, were too large by 0.17 eV on average (53% of their mean), as an offset and not a factor, though changes within a host were good to 28%."], "members": [{"member": "(+1/0)", "HSE06": 0.69, "DD-r²SCAN": 0.72, "HISS": 0.76, "r²SCAN": 0.6}, {"member": "(0/-1)", "HSE06": 0.73, "DD-r²SCAN": 0.77, "HISS": 0.8, "r²SCAN": 0.67}], "agreement": {"margin": 0.03, "all methods": {"on_each_member's_sign": {"agree": 2, "disagree": 0}, "on_each_pair's_order": {"disagree": 0}}, "DD-r²SCAN against HSE06": {"on_each_member's_sign": {"agree": 2, "disagree": 0}, "on_each_pair's_order": {"disagree": 0}, "mean_difference": 0.035, "mean_absolute_difference_as_percent_of_the_mean_size": 4.9, "mean_absolute_difference_in_changes_between_members_as_percent_of_their_mean_size": 25.0}, "HISS against HSE06": {"on_each_member's_sign": {"agree": 2, "disagree": 0}, "on_each_pair's_order": {"disagree": 0}, "mean_difference": 0.07, "mean_absolute_difference_as_percent_of_the_mean_size": 9.9, "mean_absolute_difference_in_changes_between_members_as_percent_of_their_mean_size": 0.0}, "r²SCAN against HSE06": {"on_each_member's_sign": {"agree": 2, "disagree": 0}, "on_each_pair's_order": {"disagree": 0}, "mean_difference": -0.075, "mean_absolute_difference_as_percent_of_the_mean_size": 10.6, "mean_absolute_difference_in_changes_between_members_as_percent_of_their_mean_size": 75.0}}}, {"quantity": "the classical barrier to capturing an electron, in eV, where the level is in the gap and the curves give one under 2.5", "methods_and_checks": ["DFT, in supercells of 120 to 224 sites, with the screened hybrid HSE06, r²SCAN with 1/ε∞ of exact exchange (DD-r²SCAN), the middle-range hybrid HISS and plain r²SCAN. Each has its own band edges and its own curves, along the line between the two charges' minima. A small v is a vacancy. These missed their lab check: half of 16 in HSE06 were 0.12 to 2.3 eV where the measured activation energy is under 0.09, so a high one doesn't show that the real capture is slow."], "members": [{"member": "(+1/0)"}, {"member": "(0/-1)", "r²SCAN": 0.08}]}, {"quantity": "the classical barrier to capturing a hole, in eV, where the level is in the gap and the curves give one under 2.5", "methods_and_checks": ["DFT, in supercells of 120 to 224 sites, with the screened hybrid HSE06, r²SCAN with 1/ε∞ of exact exchange (DD-r²SCAN), the middle-range hybrid HISS and plain r²SCAN. Each has its own band edges and its own curves, along the line between the two charges' minima. A small v is a vacancy. These missed their lab check: half of 16 in HSE06 were 0.12 to 2.3 eV where the measured activation energy is under 0.09, so a high one doesn't show that the real capture is slow."], "members": [{"member": "(+1/0)", "HSE06": 0.0, "DD-r²SCAN": 0.06, "HISS": 0.01, "r²SCAN": 0.05}, {"member": "(0/-1)"}]}]}